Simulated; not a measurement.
{"title": "GeH₂(g) + H* → GeH₃*, at a surface Si atom on H-covered Si(111)", "sort": "insertion in a surface bond", "process": "epitaxy on Si from the vapour, or its doping, pretreatment or contamination", "equation": "GeH₂(g) + H* → GeH₃*", "surface": "H-covered Si(111): unreconstructed. Each dangling bond bears H. The site is a surface Si atom. In the equation, * marks a group on the surface.", "molecules": ["germylene"], "series": [{"series": "insertion in a surface bond, as the reaction changes (crystal: Si; face: (111); cover of the other sites: H; at a surface Si atom)", "what_changes": "the reaction", "here": "GeH₂(g) + H* → GeH₃*"}, {"series": "insertion in a surface bond, as the face changes (reaction: GeH₂(g) + H* → GeH₃*; crystal: Si; cover of the other sites: H)", "what_changes": "the face", "here": "(111), at a surface Si atom"}, {"series": "insertion in a surface bond, as the crystal changes (reaction: GeH₂(g) + H* → GeH₃*; face: (111); cover of the other sites: H)", "what_changes": "the crystal", "here": "Si, at a surface Si atom"}], "method": {"slab": "The slab has 8 atomic layers, and was built at the bulk's r²SCAN+rVV10 lattice constants. Its lowest two layers are held, as is the underside's ending of H. The top's reconstruction and cover were chosen, and weren't tested against others. For this record DFT relaxed all but the 27 held atoms of the slab's 90 (Si₇₂H₁₈), in a periodic cell of 11.53 by 11.53 Å at 120° (1.15 nm²) that is 27.5 Å high. Any DFT that went into making the slab beforehand, as for its lattice constants, was done in our DFT code, another plane-wave PAW code.", "dft": "Plane-wave PAW DFT in VASP 6.6.1, with a cutoff of 500 eV, a 2×2 mesh of k-points shifted from Γ by 0.5 and 0.5 of a step, Gaussian smearing of 0.02 eV and a dipole correction. Each gas is one molecule in a box, at the same cutoff. The PAW datasets are VASP's Ge_d, H_GW and Si, whose projectors are applied in real space on slabs. Structures were converged on r²SCAN+rVV10's own forces, to 0.03 eV/Å unless a doubt says otherwise, by our optimiser, in which a learned potential only chooses the next point. Each energy is then a single point from a fresh start, with its total moment held at a whole number. Where a closed shell on a slab had orbitals that polarise easily, or a narrow gap, a start with opposed moments was tried too, and a triplet if that won, if the gap was narrow or, in r²SCAN+rVV10, if one atom had filled and empty levels close together. A molecule with a small gap was tried at other total moments. Other methods began from r²SCAN+rVV10's moments, and on a slab kept an open shell's total. The lowest state is given, and that search can miss a lower one. The values in HSE06-D3(BJ), rev-vdW-DF2 and RPBE are such single points on r²SCAN+rVV10's structures, and not those methods' own minima or saddles. RPBE has no dispersion term, so can put a state that dispersion binds, as it does a large adsorbed molecule, far too high. Short launches in RPBE start each run, seed its spins, and print the charges of r²SCAN+rVV10's orbitals, which they then hold still. Their energies and forces, of which VASP can warn, aren't used.", "search": "Paths were searched with the potential PET-MAD (PET-MAD-S 1.6, learned from r²SCAN without spin), with D3(BJ) added. From 1 choice of reacting atoms it relaxed 111 poses with the bonds half made, tried to climb from 16 of them to saddles, and drove the bonds from 10 other starts, and found 22 paths, repeats included. 3 of the lowest paths were then tried in DFT. The record gives one that runs downhill from the gas if there is one, and otherwise the lowest, preferring those without side reactions. Each saddle has a negative curvature in DFT, and was followed down on both sides. A lower path, or another reaction altogether, may exist. Any barrier between the gas and the path's start wasn't searched for in DFT.", "zero_point_terms": "They are harmonic, from the vibrations of 10 atoms at and around the reacting bonds, with all the others held. Each is for r²SCAN+rVV10's own states, and needn't suit a method whose value is between others. DFT's are from central differences of 0.03 Å, which soften the turning of an X–H, so that a free H₂'s or HF's reads up to about 200i cm⁻¹. "}, "known_errors": ["This sort of step hasn't been checked against measurements. Where 17 of our saddles' energies from the gas were set against experiments, mostly for small molecules on silicon and metals, r²SCAN+rVV10 was off by 0.38 eV on average (70% of their mean size), and too low in 16. On the same structures the error was 0.30 eV (55%) in rev-vdW-DF2, 0.28 eV (51%) in RPBE. These checks, and any counts of repeated searches, are from calculations in our DFT code, another code. On our DFT code's structures for 81 cases, VASP's barriers and energies differed from that code's by a mean 0.016 eV in r²SCAN+rVV10 (1.4% of their mean size), by 0.009 eV or less in HSE06-D3(BJ) and RPBE (under 1%), and by 0.031 eV in rev-vdW-DF2 (3%). In the 38 quickest of 64 cases that were repeated whole, r²SCAN+rVV10's values differed by a median 0.013 eV (1%). But three of those searches ended with another path or site, and had values up to fourfold, or 1.5 eV, apart.", "In 94 random steps of this kind, a second search with two to four times the tries found a path more than 0.1 eV lower, or one with no barrier, in 6, where barriers averaged 1.0 eV. Six slower ones hadn't ended, and neither search can find a mechanism that wasn't among its routes.", "In our DFT code, a finer k-mesh moved barriers and reaction energies by under 0.01 eV on average (under 1%), and by 0.17 eV at most.", "Energies are electronic ones, extrapolated to no smearing, with no zero-point, thermal or entropy terms and no spin–orbit coupling. They hold for this slab and coverage, and the slab's size wasn't varied for this case."], "doubts": ["Some of these results are doubtful; see the notes after them."], "reacting_bonds": {"site_and_mechanism": "the Ge atom enters the Si–H bond", "bonds_to_form": ["Ge91–Si5", "Ge91–H89"], "bonds_to_break": ["Si5–H89"]}, "outcome": "One saddle was found on the path.", "values": [{"quantity": "barrier", "definition": "The energy of the saddle less that of the adsorbed complex. The path itself starts 0.05 eV above the latter, and no barrier between those two was calculated.", "eV": {"r²SCAN+rVV10": 0.09, "HSE06-D3(BJ)": 0.13, "rev-vdW-DF2": 0.14, "RPBE": 0.11}, "agreement": "The slab's 3 methods with dispersion span 0.05 eV.", "zero_point_term_to_add_eV": {"r²SCAN+rVV10": -0.03}}, {"quantity": "saddle's energy from the gas", "definition": "The energy of the saddle less that of the reactants apart. It's negative where the saddle lies below the gas's level.", "eV": {"r²SCAN+rVV10": -0.85, "HSE06-D3(BJ)": -0.84, "rev-vdW-DF2": -0.74, "RPBE": -0.23}, "agreement": "The slab's 3 methods with dispersion agree on the sign, and span 0.11 eV, or 13% of r²SCAN+rVV10's value. RPBE, without dispersion, has the same sign as r²SCAN+rVV10.", "zero_point_term_to_add_eV": {"r²SCAN+rVV10": 0.05}}, {"quantity": "reverse barrier", "definition": "The energy of the saddle less that of the path's end.", "eV": {"r²SCAN+rVV10": 1.45, "HSE06-D3(BJ)": 1.53, "rev-vdW-DF2": 1.34, "RPBE": 1.42}, "agreement": "The slab's 3 methods with dispersion span 0.19 eV, or 13% of r²SCAN+rVV10's value.", "zero_point_term_to_add_eV": {"r²SCAN+rVV10": -0.08}}, {"quantity": "adsorption energy", "definition": "The energy of the adsorbed complex less that of the reactants apart. It's negative where the gas binds, before it reacts. Only places near the reacting sites were searched.", "eV": {"r²SCAN+rVV10": -0.94, "HSE06-D3(BJ)": -0.97, "rev-vdW-DF2": -0.88, "RPBE": -0.35}, "agreement": "The slab's 3 methods with dispersion agree on the sign, and span 0.09 eV, or 10% of r²SCAN+rVV10's value. RPBE, without dispersion, has the same sign as r²SCAN+rVV10.", "zero_point_term_to_add_eV": {"r²SCAN+rVV10": 0.08}}, {"quantity": "reaction energy", "definition": "The energy of the path's end less that of the reactants apart. It's negative where the step releases energy. The product is the minimum in which this path ends, and may not be the lowest.", "eV": {"r²SCAN+rVV10": -2.3, "HSE06-D3(BJ)": -2.37, "rev-vdW-DF2": -2.07, "RPBE": -1.65}, "agreement": "The slab's 3 methods with dispersion agree on the sign, and span 0.30 eV, or 13% of r²SCAN+rVV10's value. RPBE, without dispersion, has the same sign as r²SCAN+rVV10.", "zero_point_term_to_add_eV": {"r²SCAN+rVV10": 0.13}}], "rate_constants": {"about": "log₁₀ of rates in s⁻¹ over one saddle at one site, by harmonic transition-state theory. Each takes its method's energies, and r²SCAN+rVV10's quantum vibrations of the atoms that the zero-point terms cover, with those under 50 cm⁻¹ raised to that. The spread is that of the methods with dispersion. It isn't the whole error, since tunnelling, other paths, anharmonic motion and the other atoms' entropy are left out. None is given where a barrier is too low for the theory, or from a molecule that the method binds by under 3kT. They haven't been checked against measurements, and aren't rates of growth or etching.", "tables": [{"of": "From the adsorbed complex over the saddle. The molecule can desorb instead, so this doesn't rank gases by how readily they react.", "rates": [{"celsius": 400, "log10_per_second": {"r²SCAN+rVV10": 12.2, "HSE06-D3(BJ)": 11.9, "rev-vdW-DF2": 11.8, "RPBE": 12.0}, "spread_in_decades": 0.4}, {"celsius": 600, "log10_per_second": {"r²SCAN+rVV10": 12.3, "HSE06-D3(BJ)": 12.1, "rev-vdW-DF2": 12.0, "RPBE": 12.2}, "spread_in_decades": 0.3}, {"celsius": 800, "log10_per_second": {"r²SCAN+rVV10": 12.4, "HSE06-D3(BJ)": 12.2, "rev-vdW-DF2": 12.2, "RPBE": null}, "spread_in_decades": 0.2}, {"celsius": 1000, "log10_per_second": {"r²SCAN+rVV10": 12.5, "HSE06-D3(BJ)": 12.3, "rev-vdW-DF2": 12.3, "RPBE": null}, "spread_in_decades": 0.2}]}, {"of": "Backwards from the path's end over the saddle.", "rates": [{"celsius": 400, "log10_per_second": {"r²SCAN+rVV10": 2.2, "HSE06-D3(BJ)": 1.6, "rev-vdW-DF2": 3.0, "RPBE": 2.5}, "spread_in_decades": 1.4}, {"celsius": 600, "log10_per_second": {"r²SCAN+rVV10": 4.6, "HSE06-D3(BJ)": 4.2, "rev-vdW-DF2": 5.3, "RPBE": 4.8}, "spread_in_decades": 1.1}, {"celsius": 800, "log10_per_second": {"r²SCAN+rVV10": 6.2, "HSE06-D3(BJ)": 5.8, "rev-vdW-DF2": 6.7, "RPBE": 6.3}, "spread_in_decades": 0.9}, {"celsius": 1000, "log10_per_second": {"r²SCAN+rVV10": 7.2, "HSE06-D3(BJ)": 6.9, "rev-vdW-DF2": 7.6, "RPBE": 7.3}, "spread_in_decades": 0.7}]}]}, "notes": ["HSE06-D3(BJ)'s exact exchange is on VASP's coarser grid (PRECFOCK = Fast). "], "states": {"about": "All of these are r²SCAN+rVV10's, unless a key names another method. An atom's number is its place in the cell, and a bonded neighbour is any atom within about 1.3 times the sum of the covalent radii, which at a saddle can be a mere contact. Energies count from the surface before the step, with any arriving gas far away. An imaginary wavenumber is from DFT's curvature along a direction that the optimiser's model gave, so its size is roughly a lower limit. Stiff vibrations are the harmonic ones above 1300 cm⁻¹, of the atoms around the reacting bonds alone. A slab's gap and edges are those of the whole thin slab at its k-points, surface states and underside included, so they aren't the material's own. Those points omit Γ, so they can overstate even the slab's gap, and serve only to compare states. Where a molecule has no bound empty level, its LUMO is a state of its box. The dipole is the whole cell's, and is positive where its positive end is on top. Bader's charges are left out where their basins were doubtful, and on a slab with covalent bonds between like atoms, where their signs can mislead. Hirshfeld's are on another scale, and are usually several times smaller. ", "in_order": [{"state": "the surface before the step", "is": "a minimum", "lengths_Å": {"Si5–H89": 1.5}, "stiff_vibrations_per_cm": [2141, 2144], "bonded_neighbours_Å": {"Si5": "H89 1.50, Si18 2.35, Si14 2.35, Si17 2.35", "H89": "Si5 1.50"}, "hirshfeld_charges_e": {"Si5": 0.06, "H89": -0.07}, "gap_eV": {"r²SCAN+rVV10": 1.26, "HSE06-D3(BJ)": 1.68}, "band_edges_from_the_vacuum_eV": {"r²SCAN+rVV10": {"highest_filled": -5.0, "lowest_empty": -3.74}, "HSE06-D3(BJ)": {"highest_filled": -5.24, "lowest_empty": -3.56}}, "dipole_e_Å": 0.0}, {"state": "the arriving gas", "is": "a molecule of GeH₂", "stiff_vibrations_per_cm": [1908, 1920], "bonded_neighbours_Å": {"Ge91": "H93 1.59, H92 1.59"}, "hirshfeld_charges_e": {"Ge91": 0.23}, "homo_lumo_gap_eV": {"r²SCAN+rVV10": 2.44, "HSE06-D3(BJ)": 3.16}}, {"state": "the adsorbed complex", "is": "a minimum off the path, the lowest that was found with the gas whole, which may lie at another site", "energy_eV": -0.94, "lengths_Å": {"Ge91–H84": 1.7, "Ge91–Si4": 2.83}, "stiff_vibrations_per_cm": [1532, 1903, 1928, 2143], "bonded_neighbours_Å": {"Si4": "H84 1.66, Si16 2.34, Si13 2.34, Si17 2.35, Ge91 2.83", "H84": "Si4 1.66, Ge91 1.70", "Ge91": "H93 1.58, H92 1.59, H84 1.70, Si4 2.83"}, "hirshfeld_charges_e": {"Si4": 0.09, "H84": -0.06, "Ge91": 0.1}, "gap_eV": {"r²SCAN+rVV10": 1.27, "HSE06-D3(BJ)": 1.68}, "dipole_e_Å": -0.1, "other_bonds_since_the_reactants": "Si4–Ge91 and H84–Ge91 formed"}, {"state": "the path's start", "is": "a minimum", "energy_eV": -0.89, "lengths_Å": {"Ge91–Si5": 2.56, "Ge91–H89": 1.79, "Si5–H89": 1.63}}, {"state": "the saddle", "is": "a saddle", "energy_eV": -0.85, "lengths_Å": {"Ge91–Si5": 2.43, "Ge91–H89": 1.71, "Si5–H89": 1.79}, "angles_deg": {"H89–Si5–Ge91": 45, "Si5–H89–Ge91": 88}, "imaginary_wavenumber_per_cm": 237, "stiff_vibrations_per_cm": [1512, 2022, 2055, 2146], "bonded_neighbours_Å": {"Si5": "H89 1.79, Si14 2.34, Si18 2.36, Si17 2.37, Ge91 2.43", "H89": "Ge91 1.71, Si5 1.79", "Ge91": "H92 1.55, H93 1.55, H89 1.71, Si5 2.43"}, "hirshfeld_charges_e": {"Si5": 0.06, "H89": -0.05, "Ge91": 0.1}, "gap_eV": {"r²SCAN+rVV10": 1.27, "HSE06-D3(BJ)": 1.68}, "dipole_e_Å": -0.04}, {"state": "the path's end", "is": "a minimum", "energy_eV": -2.3, "lengths_Å": {"Ge91–Si5": 2.38, "Ge91–H89": 1.53, "Si5–H89": 3.24}, "stiff_vibrations_per_cm": [2115, 2133, 2134, 2148], "bonded_neighbours_Å": {"Si5": "Si14 2.35, Si18 2.35, Si17 2.35, Ge91 2.38", "H89": "Ge91 1.53", "Ge91": "H89 1.53, H92 1.53, H93 1.53, Si5 2.38"}, "hirshfeld_charges_e": {"Si5": 0.01, "H89": -0.06, "Ge91": 0.17}, "gap_eV": {"r²SCAN+rVV10": 1.27, "HSE06-D3(BJ)": 1.68}, "dipole_e_Å": -0.01}]}, "structures": {"about": "Positions in Å of the reacting groups and the atoms that hold them, with the vacuum along +z. The slab is periodic in its plane, so two bonded atoms may be printed a cell apart. The minima and saddles are r²SCAN+rVV10's.", "the path's start": "Si5 1.94 5.54 17.62; Si14 1.92 3.30 16.92; Si17 0.00 6.66 16.85; Si18 3.86 6.67 16.92; H89 1.36 5.84 19.11; Ge91 2.71 5.08 20.02; H92 1.47 4.41 20.70; H93 2.63 6.48 20.73", "the saddle": "Si5 1.93 5.52 17.66; Si14 1.92 3.30 16.91; Si17 0.00 6.65 16.88; Si18 3.85 6.66 16.89; H89 0.99 5.56 19.19; Ge91 2.46 5.24 20.02; H92 1.67 4.05 20.63; H93 2.07 6.46 20.89", "the path's end": "Si5 1.93 5.54 17.66; Si14 1.92 3.33 16.89; Si17 0.00 6.65 16.89; Si18 3.84 6.66 16.89; H89 0.55 5.07 20.55; Ge91 1.91 5.54 20.04; H92 2.99 4.61 20.59; H93 2.16 6.95 20.58"}, "notes_on_the_results": {"doubts": ["Another proposed path, which might be lower, came to nothing in DFT. A fragment took another site first."]}, "run_times": ["relaxations with the learned potential PET-MAD and D3(BJ) (90 atoms): 23 s on 8 vCPUs (AMD EPYC).", "search for the step's paths with the learned potential PET-MAD and D3(BJ) (93 atoms): 1,151 s on 16 vCPUs (AMD EPYC).", "r²SCAN+rVV10 relaxation in VASP, with the learned potential PET-MAD choosing the steps, 3 runs (90 to 93 atoms): 348 to 1,045 s each on 32 vCPUs (AMD EPYC).", "r²SCAN+rVV10 single point in VASP, after a rough start in RPBE, 6 runs (90 to 93 atoms): 315 to 641 s each on 32 vCPUs (AMD EPYC).", "r²SCAN+rVV10 relaxation of a molecule in VASP, with the learned potential PET-MAD choosing the steps (3 atoms): 514 s on 8 vCPUs (AMD EPYC).", "r²SCAN+rVV10 single point of a molecule in VASP, after a rough start in RPBE (3 atoms): 162 s on 8 vCPUs (Intel Xeon).", "r²SCAN+rVV10 search for saddles and their ends in VASP, with the learned potential PET-MAD choosing the steps (93 atoms): 10,055 s on 32 vCPUs (AMD EPYC).", "rev-vdW-DF2 single point of a molecule in VASP, after a rough start in RPBE (3 atoms): 96 s on 8 vCPUs (AMD EPYC).", "RPBE single point of a molecule in VASP, after a rough start in RPBE (3 atoms): 75 s on 8 vCPUs (AMD EPYC).", "HSE06-D3(BJ) single point of a molecule in VASP, after a rough start in RPBE (3 atoms): 130 s on 8 vCPUs (Intel Xeon).", "rev-vdW-DF2 single point in VASP, after a rough start in RPBE, 4 runs (90 to 93 atoms): 238 to 451 s each on 16 vCPUs (AMD EPYC, Intel Xeon).", "RPBE single point in VASP, after a rough start in RPBE, 4 runs (90 to 93 atoms): 204 to 241 s each on 16 vCPUs (AMD EPYC).", "HSE06-D3(BJ) single point in VASP, after a rough start in RPBE, 4 runs (90 to 93 atoms): 1,030 to 2,475 s each on 32 vCPUs (AMD EPYC, Intel Xeon).", "r²SCAN+rVV10 force constants by finite differences in VASP, 4 runs (90 to 93 atoms): 3,119 to 7,329 s each on 32 vCPUs (AMD EPYC, Intel Xeon).", "r²SCAN+rVV10 force constants by finite differences in VASP (3 atoms): 630 s on 8 vCPUs (AMD EPYC)."]}